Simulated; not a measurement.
{"formula": "PdPtAgAl", "space_group": "P4mm", "property": "electric field gradients and quadrupole couplings", "method": {"name": "r²SCAN", "program": "our DFT code", "known_error": "These runs use's own PAW data, which differ from the ground state's."}, "notes": ["The gradients are for atoms at rest. Vzz is the tensor's principal value of largest size. A coupling is the size of eQVzz/h, for the isotope's tabulated quadrupole moment Q (Stone, IAEA, INDC(NDS)-0833, 2021).", "Spin–orbit coupling is left out, which can move the gradients at and beside Pt. In our tests it moved some heavy elements' by next to nothing, and Bi's in Bi₂Se₃ by over half.", "We haven't compared a gradient at Pt with measurement, so the known error doesn't cover it."], "caution": "Some of these results are doubtful; see the notes after them.", "values": {"sites": {"Pd": {"Vzz_1e21_V_per_m2": 3.89, "asymmetry": 0.0, "isotope": "105Pd", "quadrupole_coupling_size_MHz": 62.1, "highest_NQR_line_MHz": 18.6}, "Pt": {"Vzz_1e21_V_per_m2": 11.0, "asymmetry": 0.0, "Vzz_axis": "along c"}, "Ag": {"Vzz_1e21_V_per_m2": -1.79, "asymmetry": 0.0}, "Al": {"Vzz_1e21_V_per_m2": -0.97, "asymmetry": 0.0, "isotope": "27Al", "quadrupole_coupling_size_MHz": 3.42, "highest_NQR_line_MHz": 1.03}}}, "structure": {"cell": {"a": 2.894, "c": 7.227}, "sites": [["Pd", "1a", 0, 0, 0], ["Pt", "1a", 0, 0, 0.4317], ["Ag", "1b", 0.5, 0.5, 0.7199], ["Al", "1b", 0.5, 0.5, 0.2174]], "relaxed_in": "r²SCAN", "starting_structure": "a calculated one from the Alexandria database"}, "ground_state": {"method": "r²SCAN", "program": "our DFT code", "energy_above_hull_meV_per_atom": 14, "magnetic_order": "none"}, "notes_on_the_results": {"notes": ["By Löwdin's projections in our DFT code, Pt's d orbitals hold 9.12 electrons, and dxy + dx²−y² − (dxz + dyz)/2 − dz² is −0.06, with z along the axis of Vzz. These counts move charge from anions to cations, so they compare only between sites with like neighbours, and to about 0.03 electron. A positive imbalance makes Vzz more positive, but uneven p orbitals, which aren't counted, often outweigh it.", "The gradient at Pd and Pt is what is left of large parts that cancel. In our repeats of gradients over 0.3 × 10²¹ V/m² that passed our other checks, our DFT code's and VASP's sizes differed by over a quarter at 3 of 36 sites of Pd.", "At Pd, Ag and Al, a coarser mesh of k-points may change the gradient by up to a quarter, or by 0.04 × 10²¹ V/m² where it is small."]}, "run_times": {"this_property": ["Our DFT code, r²SCAN single point with electric field gradients (4 atoms, 16,038 k-points): 74 s on 4 vCPUs (Intel Xeon).", "Our DFT code, r²SCAN single point with electric field gradients on a coarser k-mesh as a check (4 atoms, 6,272 k-points): 38 s on 4 vCPUs (Intel Xeon).", "Our DFT code, r²SCAN single point (4 atoms, 3,468 k-points): 29 s on 4 vCPUs (AMD EPYC).", "Together these used 9.4 vCPU-minutes."]}}